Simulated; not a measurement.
{"formula": "CuHgPu2O8", "space_group": "P2/m", "property": "relaxed structure and formation energy", "method": {"name": "r²SCAN+U (U = 1 eV on Pu)", "program": "dft", "known_error": "On 18 oxides and halides of Np and Pu in our tests, each left out of the fit of its elements' energies, it missed measured formation enthalpies by 0.04 eV per atom on average, but, partly against estimated enthalpies, it put some halides 0.05 to 0.27 too low."}, "notes": ["A learned potential took the relaxation's first steps, and DFT finished it. No distortion of lower symmetry was looked for, except any that an order of spins or orbitals brings, so the crystal may be unstable against one.", "The values with spin–orbit coupling rest on a further run, with no atom moved and the spins started along c. All the others leave it out.", "The hull is built from a list of measured and predicted phases of these elements, in the same method. Most of those were relaxed by a learned potential and then loosely by DFT, which in a few left the potential's cell as it was.", "The energies of the metals with a U, and of O₂, F₂ and Cl₂, each have a shift that is fitted to measured formation enthalpies.", "The density takes Pu's mass number as 244.", "A label such as O1 counts that element's sites, in the structure's order.", "Our list of phases has no other structure of this formula, so none was compared.", "r²SCAN binds monovalent Cu in oxides too weakly against divalent Cu and the metal, by about 0.1 eV for each Cu atom in our test against measurement. So it makes Cu₂O unstable against CuO and Cu, though the real one is stable.", "The moments on plutonium are the spins alone, without the orbital moment, which opposes the spin and is usually as large or larger. The real moments on plutonium, and their order, may be quite different, or they may vanish.", "Plutonium has no stable isotope, so this crystal is radioactive.", "Its gap is called direct or indirect in the zone of the magnetic cell, which is twice as large as the crystal's primitive cell and folds its bands.", "The formation energy isn't corrected for spin–orbit coupling.", "r²SCAN+U can choose the wrong magnetic order, or give one to a crystal that really has none."], "caution": "Some of these results are doubtful; see the notes after them.", "values": {"formation_energy_eV_per_atom": -1.887, "energy_above_hull_meV_per_atom": 148, "band_gap_eV": 0.92, "gap_is_direct": false, "least_direct_gap_eV": 1.07, "density_g_per_cm3": 8.99, "volume_Å3_per_atom": 13.55, "magnetic_order": "antiferromagnetic", "kind_of_order_is_decided_in_this_method": true, "net_moment_μB_per_formula_unit": 0.0, "band_gap_with_spin_orbit_eV": 0.86, "dimensions_of_bonding": 3, "is_polar": false, "nearest_neighbours_Å": {"Pu–O": 1.83, "Cu–O": 1.87, "Hg–O": 2.01}, "neighbours": {"Cu": "6 O (2 at 1.87 and 4 at 2.31 Å, the nearest two 180° apart) [CuO₆ octahedron, uneven bonds]", "Hg": "6 O (2 at 2.01 and 4 at 2.57 Å, the nearest two 180° apart)", "Pu": "6 O (2 at 1.83, 2 at 2.22 and 2 at 2.27 Å, the nearest two 174° apart) [PuO₆ octahedron, uneven bonds, angles 66 to 109°]", "O1": "1 Cu at 1.87 Å and 2 Pu at 2.22 Å", "O2": "1 Hg at 2.01 Å and 2 Pu at 2.27 Å", "O3": "1 Pu at 1.83 Å, 1 Cu at 2.31 Å and 1 Hg at 2.57 Å"}, "shortest_distances_of_other_pairs_Å": {"Pu–Pu": 3.48, "Cu–Hg": 3.64, "Cu–Pu": 3.68, "Hg–Pu": 3.75}, "lowest_mixture_of_other_formulas": [{"formula": "PuO2", "space_group": "Fm-3m", "share_of_atoms": 0.5, "formation_energy_eV_per_atom": -3.613, "structure_is_from": "the Materials Project"}, {"formula": "Cu2HgO4", "space_group": "I4_1/a", "share_of_atoms": 0.292, "formation_energy_eV_per_atom": -0.647, "structure_is_by_analogy": true}, {"formula": "O2", "share_of_atoms": 0.125}, {"formula": "HgO", "space_group": "Pnma", "share_of_atoms": 0.083, "formation_energy_eV_per_atom": -0.477, "structure_is_from": "the Materials Project"}], "energy_above_that_mixture_meV_per_atom": 148}, "structure": {"cell": {"a": 4.698, "b": 7.287, "c": 4.76, "beta": 93.62}, "sites": [["Cu", "1a", 0, 0, 0], ["Hg", "1b", 0, 0.5, 0], ["Pu", "2l", 0.5, 0.2391, 0.5], ["O", "2m", 0.303, 0, 0.2738], ["O", "2n", 0.3252, 0.5, 0.2944], ["O", "4o", 0.223, 0.2264, 0.7534]], "relaxed_in": "r²SCAN+U (U = 1 eV on Pu)", "before_relaxation": {"source": "a calculated one from the Alexandria database", "space_group": "Cmmm", "cell": {"a": 6.605, "b": 7.133, "c": 7.163}, "sites": [["Cu", "2a", 0, 0, 0], ["Hg", "2d", 0, 0, 0.5], ["Pu", "4l", 0, 0.5, 0.2403], ["O", "4g", 0.2942, 0, 0], ["O", "4h", 0.3118, 0, 0.5], ["O", "8n", 0, 0.2385, 0.2318]]}}, "notes_on_the_results": {"notes": ["The crystal's relaxation began in space group Cmmm with 12 atoms in the primitive cell, and didn't keep that symmetry.", "Through its 6 O, Cu shares edges with 2 Hg, and corners with 8 Pu. Through its 6 O, Hg shares edges with 2 Cu, and corners with 8 Pu. Through its 6 O, Pu shares edges with 2 Pu, and corners with 4 Cu and 4 Hg.", "The formation energy is relative to fcc Cu, solid Hg, Pu's fitted energy and O₂'s fitted energy.", "Occupations of the f shells' natural orbitals, out of 1 for each spin, with U = 1 eV on Pu: Pu, majority 0.99, 0.97, 0.63, 0.35, 0.33, 0.21, 0.15 and minority 0.48, 0.23 × 2, 0.14, 0.10, 0.06, 0.01. These 5f orbitals are found without spin–orbit coupling, which would mix them, so the real states are combinations of them.", "The electrons with a U may settle in several states, and this is the lowest that a search found in this cell. The orbitals with a U have less symmetry than the starting structure, and the atoms were free to follow. An order of f orbitals can distort a crystal far more here than it really does.", "The crystal has moments on Cu, which has no U, and in our tests on such compounds the gap in r²SCAN+U was typically a third of HSE06's."]}, "run_times": {"relaxation_and_ground_state": ["The learned potential PET-OMat, first guess at the structure, which DFT may not use (12 atoms): 11 s on 4 vCPUs (AMD EPYC).", "r²SCAN+U single point, 16 runs: from 53 s (12 atoms, 60 k-points, spin-polarised) to 2.4 min (12 atoms, 108 k-points, spin-polarised, light settings) on 4 vCPUs (Intel Xeon), summing to 22 min.", "r²SCAN+U single point, 16 runs (spin-polarised): from 20 s (12 atoms, 60 k-points) to 60 s (24 atoms, 54 k-points, light settings) on 16 vCPUs, summing to 11 min.", "r²SCAN+U search for the lowest filling of the orbitals, 3 runs (spin-polarised, light settings): from 33 s (12 atoms, 18 k-points) to 2.8 min (12 atoms, 16 k-points) on 4 vCPUs (Intel Xeon), summing to 4.3 min.", "r²SCAN+U relaxation, 7 runs (spin-polarised): from 32 s (12 atoms, 256 k-points, 2 steps) to 4.6 min (12 atoms, 108 k-points, 15 steps) on 16 vCPUs, summing to 13 min.", "r²SCAN+U single point with band energies, 4 runs (24 atoms, spin-polarised): from 55 s (36 k-points, bands at 14 k-points) to 2.7 min (128 k-points, bands at 133 k-points) on 16 vCPUs (Intel Xeon), summing to 7.5 min.", "r²SCAN+U+SOC single point with band energies (24 atoms, 36 k-points, bands at 14 k-points): 3.3 min on 16 vCPUs (AMD EPYC).", "Together these used 11 vCPU-hours."]}}